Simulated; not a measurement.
{"property": "formation energy and charge levels of a defect in a 2D semiconductor or insulator", "host": "monolayer MoS₂ (2H)", "formula": "MoS2", "defect": "an interstitial of Be inside the layer", "symbol": "Be_i", "series": ["Interstitials in monolayer MoS₂, with what is put in changing", "Monolayers with Be as an interstitial, with the host changing"], "method": "Plane-wave PAW DFT in our DFT code, on a free-standing monolayer that repeats only in its plane, with no symmetry and no vibrations. r²SCAN+rVV10 made 78 rough relaxations in a cell of 48 sites at one k-point, from different sites, remade bonds, random moves and net spins, and from the lowest neutral shapes among 120 relaxations in a learned potential. The search had no starts from the learned potential PET-MAD. In 3,051 other cases its starts gave a neutral form over 0.1 eV (4% of a typical gap) below the other first starts' in 1.0%, and such a form of another defect in 2.4%. That test covered only neutral states. r²SCAN+rVV10 relaxed the lowest few at each charge in the main cell of 108 sites at Γ, and HSE06, which has no dispersion here, relaxed the lowest few of those, and each charge's shape at the next. r²SCAN+rVV10 also tried HSE06's lowest. rev-vdW-DF2 relaxed only r²SCAN+rVV10's lowest, or failing that HSE06's. Each of these three functionals has its own lattice, which is held. Forces were brought under 0.025 eV/Å. The charges from −2 to +2 were tried. The screened hybrid is a single point on HSE06's structure. It is r²SCAN with a share of exact exchange that follows the sheet's calculated screening, from 6% at short range to 100% at long range. Spin–orbit coupling is only in the values that name it, which are single points with any moment along the normal. Each listed charge's lowest state in the main cell was tested by our DFT code's search for lower electronic states. A charged cell is corrected to a lone defect by our own form of the dielectric-slab correction (after Komsa and others, Phys. Rev. X 4, 031044), with r²SCAN+rVV10's static polarisabilities and the far atoms' potentials.", "lab_check_and_known_error": "This kind missed its lab check for levels, sites and ionisation energies, and passed it for the type of doping. The levels were measured by tunnelling in Mo and W dichalcogenides on substrates, while these sheets are free, and are themselves uncertain by 0.1 to 0.35 eV. With spin–orbit shifts added, HSE06's one-electron levels missed 21 measured depths by 0.30 eV on average (14% of the gap, against a mark of 10%), mostly by being shallower, and ordered 87% of clearly different pairs rightly. Its charge transition levels missed 12 by 0.29 eV (15%), the screened hybrid's by 0.27 (14%), and both ordered only 55% rightly. HSE06 had the measured type of doping in 24 of 26 cases, and the site, shape or spin in 10 of 14, some of them measured on thicker crystals, and two hosts' ionisation energies missed by 3% on average. Before doubtful measurements were set aside those were 25 of 29, 10 of 15 and, for three hosts, 6%. No formation energy was checked against a measurement. In r²SCAN+rVV10, and mostly in Mo and W dichalcogenides, a cell about twice as large moved formation energies and levels by 0.02 eV on average (under 1% of the mean energy or gap), though a shallow carrier's can move by 0.2. In that functional VASP repeated 49 formation energies to 0.02 eV on average (0.7% of their mean size), and 99 levels to under 0.01 eV (0.3% of the gap). In 59 cases from across this kind, a search with three times the starts found an HSE06 state that was over 0.1 eV lower (4% of a typical gap) at 10 of 195 charges, by up to 0.85 eV, though at none in a Mo or W dichalcogenide.", "definitions": "A defect counts as named while its guests stay near their sites and no other atom leaves its own by most of a bond. Other defects of the same atoms, such as swaps, weren't searched in full. Charge transition levels are thermodynamic, between the lowest shapes and spins found at each charge, and include the weakly screened energy of charging a sheet in vacuum. Of the band gaps, only the screened hybrid's and G₀W₀'s have that energy too, so a level just beyond another method's edge (a negative depth) can be inside a free sheet's gap. The screened hybrid's depths can be a few tenths of an eV too large, as its gap is mostly wider than G₀W₀'s and lacks spin–orbit coupling. A substrate or a dielectric would narrow the gap, and make donors and acceptors shallower. A carrier spreads over the cell if its mean weight on the outer half of the atoms is over 60% of that on all. A charge that is only such a carrier isn't counted, and a method that doesn't hold a charge has no value for its levels. A defect that is positive at mid-gap acts as a donor, and one that is negative as an acceptor, while a neutral one may still be a deep trap. There two charges are given where a level lies within 0.1 eV, and a neutral defect's spread carrier counts as given up. The screening length is 2π times the in-plane polarisability. One-electron levels are Kohn–Sham eigenvalues above that method's valence band, aligned by the far atoms with no charge correction. They're among the ten bands on either side of the last filled one, less those that spread over the cell. Without spin or spin–orbit coupling each holds two electrons. HSE06's solid reservoirs have r²SCAN+rVV10's cells, which are scaled to its own minimum unless they hold layers, chains or molecules. In a limit that is rich in one of the host's elements, the monolayer sets the other's, and no further compound is considered. A method in which the monolayer is unstable against its elements has no such limits. Heights count from the bent sheet, and nearest atoms are in Å from the defect's middle, with z along the normal. Moments are Hirshfeld's. A small v is a vacancy.", "notes": ["In HSE06 and r²SCAN+rVV10 neutral Be_i is metastable, since the same atoms are lower as another defect, which is described at the end. No barrier between them was calculated, and no other neutral value is of that form.", "In the screened hybrid the charge -1 is stable over less than 0.15 eV, which is within the method's error."], "host_values": {"lattice_constants_Å": {"HSE06": [3.15], "r²SCAN+rVV10": [3.172], "rev-vdW-DF2": [3.17]}, "bonds_in_HSE06_Å": {"Mo–S": [2.39]}, "band_gap_eV": {"HSE06": 2.22, "screened hybrid": 2.75, "r²SCAN+rVV10": 1.77, "rev-vdW-DF2": 1.73, "r²SCAN+rVV10 with spin–orbit coupling": 1.73, "G₀W₀ from r²SCAN, on HSE06's structure": 2.49}, "valence_band_from_the_vacuum_eV": {"HSE06": -6.38, "screened hybrid": -6.66, "r²SCAN+rVV10": -6.16, "rev-vdW-DF2": -6.16, "r²SCAN+rVV10 with spin–orbit coupling": -6.12}, "static_screening_length_in_r²SCAN+rVV10_Å": 42.2, "formation_energy_eV_per_formula_unit": {"HSE06": -2.92, "r²SCAN+rVV10": -2.78, "rev-vdW-DF2": -2.68}}, "formation_energy_when_neutral_eV": {"caution": "Some of these results are doubtful; see the notes after them.", "from hcp Be": {"HSE06": 2.64, "r²SCAN+rVV10": 2.62, "rev-vdW-DF2": 2.68}, "notes_on_the_results": {"caution": ["At the charge 0 the same atoms were 0.4 eV lower as another defect, in HSE06, which isn't counted."]}}, "energy_released_as_the_free_neutral_atom_joins_the_sheet_eV": {"HSE06": 1.05, "r²SCAN+rVV10": 1.26, "rev-vdW-DF2": 0.95}, "states": [{"charge": 2, "method": "HSE06", "net_spin_μB": 0, "structure": "One Be lies 0.39 Å beyond the sheet's outer plane of atoms, in a hollow, with 3 S at 1.95 Å and 3 Mo at 2.65 Å.", "Bader_charges_e": ["Be +1.65"], "one_electron_levels_in_the_gap_eV": {"HSE06": ["1.86: empty, 49% on Mo, 35% on S, 15% on Be", "1.99 (×2): empty, 72% on Mo, 26% on S", "2.14 (×2): empty, 65% on Mo, 33% on S"], "r²SCAN+rVV10 with spin–orbit coupling": ["1.34 (×2): empty", "1.44 (×4): empty", "1.59 (×4): empty"]}, "charge_correction_eV": 3.12, "nearest_atoms": ["Be 0.00 0.00 -2.03", "S 1.67 0.96 -1.74", "S 0.00 -1.93 -1.74", "S -1.67 0.96 -1.74", "Mo 1.60 -0.92 -0.12", "Mo 0.00 1.84 -0.12", "Mo -1.60 -0.92 -0.12"], "next_states_found": [{"higher_by_eV": {"HSE06": 3.7}, "net_spin_μB": 0, "structure": "One Be lies in the sheet's middle plane, in a hollow, with 3 Mo at 2.06 and 2.18 (×2) Å and 4 S at 2.16 Å. Of the host's atoms, these have drawn together: Mo–Mo from 3.15 to 2.76 Å (×2)."}]}, {"charge": 1, "method": "HSE06", "net_spin_μB": 1, "structure": "One Be lies 0.20 Å beyond the sheet's outer plane of atoms, in a hollow, with 3 S at 1.92 and 1.95 (×2) Å and 3 Mo at 2.56 and 2.59 (×2) Å.", "largest_moments_μB": ["Mo 0.50", "Mo 0.49", "Mo -0.14", "Mo 0.05", "Mo 0.05"], "Bader_charges_e": ["Be +1.62"], "one_electron_levels_in_the_gap_eV": {"HSE06": ["1.17: up, filled, 68% on Mo, 30% on S", "2.03 (×2): up, empty, 64% on Mo, 29% on S, 8% on Be", "2.18: up, empty, 67% on Mo, 32% on S", "2.07: down, empty, 75% on Mo, 22% on S", "2.10: down, empty, 53% on Mo, 35% on S, 12% on Be", "2.14: down, empty, 74% on Mo, 24% on S"], "r²SCAN+rVV10 with spin–orbit coupling": ["1.26: filled", "1.48 (×2): empty", "1.53: empty", "1.58: empty", "1.64 (×2): empty"]}, "charge_correction_eV": 0.8, "nearest_atoms": ["Be 0.00 0.00 -1.86", "S -1.66 0.96 -1.74", "S 1.70 0.95 -1.74", "S 0.03 -1.95 -1.74", "Mo 1.63 -0.94 -0.12", "Mo -1.65 -1.01 -0.13", "Mo 0.05 1.94 -0.13", "S -1.52 0.88 1.38"]}, {"charge": 0, "method": "HSE06", "net_spin_μB": 2, "structure": "One Be lies 1.48 Å from the sheet's middle plane, in a hollow, with 3 S at 1.95 Å and 3 Mo at 2.47 Å.", "largest_moments_μB": ["Mo 0.57", "Mo 0.57", "Mo 0.57"], "Bader_charges_e": ["Be +1.58"], "one_electron_levels_in_the_gap_eV": {"HSE06": ["1.11 (×2): up, filled, 68% on Mo, 30% on S", "0.25: down, filled, 57% on Mo, 36% on S, 7% on Be"], "r²SCAN+rVV10 with spin–orbit coupling": ["0.09: filled", "1.20: filled", "1.27: filled", "1.63: empty"]}, "nearest_atoms": ["Be 0.00 0.00 -1.59", "S 1.68 0.97 -1.74", "S -1.68 0.97 -1.74", "S 0.00 -1.94 -1.74", "Mo -1.73 -1.00 -0.14", "Mo 1.73 -1.00 -0.14", "Mo 0.00 2.00 -0.14", "S 1.53 0.89 1.37", "S -1.53 0.89 1.37", "S 0.00 -1.77 1.37"], "next_states_found": [{"higher_by_eV": {"HSE06": 0.08}, "net_spin_μB": 2, "structure": "One Be lies 0.20 Å beyond the sheet's outer plane of atoms, in a hollow, with 3 S at 1.90 and 1.96 (×2) Å and 3 Mo at 2.56 and 2.59 (×2) Å."}, {"higher_by_eV": {"HSE06": 0.15}, "net_spin_μB": 0, "structure": "One Be lies 1.52 Å from the sheet's middle plane, in a hollow, with 3 S at 1.94 Å and 3 Mo at 2.48 (×2) and 2.50 Å. Its moments are opposed (a broken-symmetry state), so this isn't a true gap between multiplets."}]}, {"charge": -1, "method": "HSE06", "net_spin_μB": 1, "structure": "One Be lies 1.07 Å from the sheet's middle plane, in a hollow, with 3 S at 1.95, 1.99 and 2.01 Å and 3 Mo at 2.31 (×2) and 2.34 Å.", "largest_moments_μB": ["Mo 0.52", "Mo 0.24", "Mo 0.14", "Mo 0.08", "Mo -0.05"], "Bader_charges_e": ["Be +1.55"], "one_electron_levels_in_the_gap_eV": {"HSE06": ["1.05: up, filled, 66% on Mo, 29% on S", "1.21: up, filled, 67% on Mo, 28% on S, 5% on Be", "0.27: down, filled, 56% on Mo, 37% on S, 7% on Be", "1.44: down, filled, 68% on Mo, 27% on S, 5% on Be", "2.13: down, empty, 74% on Mo, 24% on S"], "r²SCAN+rVV10 with spin–orbit coupling": ["0.18: filled", "1.21: filled", "1.34: filled", "1.51: filled"]}, "charge_correction_eV": 0.75, "nearest_atoms": ["Be 0.00 0.00 -1.18", "S 1.61 0.95 -1.72", "S -0.06 -1.92 -1.70", "S -1.71 0.93 -1.69", "Mo 1.76 -1.08 -0.15", "Mo -0.08 2.07 -0.15", "Mo -1.82 -1.03 -0.12", "S 1.46 0.85 1.32", "S -0.04 -1.77 1.36", "S -1.59 0.88 1.38"], "next_states_found": [{"higher_by_eV": {"HSE06": 0.02}, "net_spin_μB": 1, "structure": "One Be lies 1.41 Å from the sheet's middle plane, in a hollow, with 3 S at 1.93 and 1.95 (×2) Å and 3 Mo at 2.46 Å. Its moments are opposed (a broken-symmetry state), so this isn't a true gap between multiplets."}, {"higher_by_eV": {"HSE06": 0.14}, "net_spin_μB": 1, "structure": "One Be lies in the sheet's middle plane, in a hollow, with 3 Mo at 2.06 and 2.19 (×2) Å and 4 S at 2.23 Å."}]}, {"charge": -2, "method": "HSE06", "net_spin_μB": 0, "structure": "One Be lies in the sheet's middle plane, in a hollow, with 3 Mo at 2.16 Å and 6 S at 2.31 Å.", "Bader_charges_e": ["Be +1.60"], "one_electron_levels_in_the_gap_eV": {"HSE06": ["0.59: filled, 59% on Mo, 38% on S", "0.86 (×2): filled, 63% on Mo, 29% on S, 8% on Be"], "r²SCAN+rVV10 with spin–orbit coupling": ["0.65 (×2): filled", "0.85 (×2): filled", "0.92 (×2): filled"]}, "charge_correction_eV": 3.04, "nearest_atoms": ["Be 0.00 0.00 -0.01", "Mo -1.87 -1.08 0.00", "Mo 1.87 -1.08 0.00", "Mo 0.00 2.16 0.00", "S 1.55 0.89 -1.47", "S -1.55 0.89 -1.47", "S 0.00 -1.79 -1.47", "S 1.55 0.89 1.46", "S -1.55 0.89 1.46", "S 0.00 -1.79 1.46", "Mo 3.15 1.82 0.00", "Mo -3.15 1.82 0.00", "Mo 0.00 -3.64 0.00"]}], "the_same_neutral_atoms_as_another_defect": {"lower_by_eV": {"HSE06": 0.42, "r²SCAN+rVV10": 0.38}, "method": "HSE06", "net_spin_μB": 0, "structure": "One Be lies 0.40 Å beyond the sheet's outer plane of atoms, in a hollow, with 3 S at 1.92 and 2.06 (×2) Å and 1 Mo at 2.27 Å. Of the host's atoms, these have drawn apart: Mo–S from 2.39 to 3.36 Å."}, "run_times": ["r²SCAN+rVV10 single point in our DFT code (48 atoms): 16 s on 4 vCPUs (AMD EPYC).", "r²SCAN+rVV10 rough relaxations of the search, up to eight in turn, in our DFT code, 17 runs (49 atoms): 82 to 1,519 s each on 4 vCPUs (AMD EPYC 9755).", "relaxations with a learned potential, and not DFT (49 atoms): 7 s on one shared H100.", "r²SCAN+rVV10 single point in our DFT code, 7 runs (108 to 109 atoms): 25 to 127 s each on 16 vCPUs (AMD EPYC, AMD EPYC 9755).", "r²SCAN+rVV10 relaxation in our DFT code, 12 runs (109 atoms): 66 to 864 s each on 16 vCPUs (AMD EPYC 9755, Intel Xeon 6975P-C, Intel Xeon Platinum 8259CL).", "HSE06 single point in our DFT code (108 atoms): 13 s on one H200.", "HSE06 relaxation in our DFT code, 19 runs (109 atoms): 11 to 38 s each on one H100.", "r²SCAN+rVV10 search for a lower electronic state in our DFT code, 6 runs (109 atoms): 347 to 477 s each on 16 vCPUs (AMD EPYC 9755).", "HSE06 search for a lower electronic state in our DFT code, 8 runs (109 atoms): 31 to 50 s each on one H100.", "screened hybrid single point in our DFT code (108 atoms): 22 s on one H200.", "screened hybrid single point with a search for a lower electronic state in our DFT code, 5 runs (109 atoms): 32 to 88 s each on one H100.", "rev-vdW-DF2 single point in our DFT code (108 atoms): 21 s on 16 vCPUs (AMD EPYC).", "rev-vdW-DF2 relaxation with a search for a lower electronic state in our DFT code, 5 runs (109 atoms): 72 to 309 s each on 16 vCPUs (AMD EPYC 9755).", "r²SCAN+rVV10 spin–orbit single point in our DFT code (108 atoms): 10 s on one H200.", "r²SCAN+rVV10 spin–orbit single point with a search for a lower electronic state in our DFT code, 5 runs (109 atoms): 16 to 36 s each on one H100."]}